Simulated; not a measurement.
{"formula": "Ga3Sn", "space_group": "Fm-3m", "property": "optical response and colour of a metal", "method": {"name": "r²SCAN", "program": "dft", "known_error": "In our tests on 21 metals, its reflectance near 633 nm missed the measured one by 4 percentage points in the median, but by 19 to 28 in copper, TiN and AuAl₂, and in an earlier test by 38 in VN."}, "notes": ["The spectrum is that of independent particles, without local fields or spin–orbit coupling. The free electrons' damping isn't calculated, but taken as 0.1 eV. The transitions between bands are smeared by 0.1 eV, and their lifetimes, which would smooth peaks and dips, are left out.", "A reflectance is a flat surface's at normal incidence, and the colour is that of its mirror reflection in daylight. They and ε are means over polarisations. The film is free-standing and has that mean ε, and the sunlight is AM1.5G. The sphere is far smaller than the wavelength, and a value for a range is a mean over photon energy.", "The lowest plasmon is taken as the first energy at which ε₁ rises through zero with an ε₂ under 2, or under 5 if that zero is sharp. The strongest peak of energy loss can lie far higher. Over 8 eV ε₁ often grazes zero, so the plasmon can be many eV wide, and another zero could have counted. Its energy hasn't been tested against measurement.", "The remaining notes are on the crystal's structure and ground state.", "r²SCAN puts grey tin, the reference for Sn, about 0.1 eV per atom too far below white tin, the metal (against the real difference in Mehl et al., arXiv:2010.07168). So a metal's formation energy can be about 0.1 eV too high for each Sn atom, as our fit to measured intermetallics also finds, with a wide scatter. That changes its energy above the hull only where elemental Sn is a competing phase."], "values": {"unscreened_plasma_energy_of_free_electrons_eV": 11.34, "lowest_plasmon_eV": 13.48, "interband_onset_eV": null, "reflectance_percent": {"450 nm": 93, "550 nm": 92, "633 nm": 92, "650 nm": 91}, "permittivity_at_633_nm": {"ε1": -59, "ε2": 21}, "interband_ε2": {"0.5 eV": 111, "0.75 eV": 32, "1 eV": 38, "1.25 eV": 63, "1.5 eV": 48, "2 eV": 18, "3 eV": 4.3, "5 eV": 0.87}, "plasmonic_quality_−ε1/ε2_at_633_nm": 2.8, "colour_CIELAB": {"L*": 97, "a*": 0, "b*": 0, "C*": 0}, "sunlight_absorbed_by_an_opaque_piece_percent": 8, "daylight_through_a_10_nm_film_percent": 9, "absorption_of_a_small_sphere_in_water_um2_per_um3": {"400 to 700 nm": 2.1, "700 to 1350 nm": 0.86}, "mean_interband_ε2_from_800_to_2500_nm": 51}, "structure": {"cell": {"a": 6.92}, "sites": [["Ga", "4a", 0, 0, 0], ["Ga", "8c", 0.25, 0.25, 0.25], ["Sn", "4b", 0.5, 0.5, 0.5]], "relaxed_in": "r²SCAN", "starting_structure": "a calculated one from the Alexandria database"}, "ground_state": {"method": "r²SCAN", "program": "dft", "energy_above_hull_meV_per_atom": 220, "magnetic_order": "none"}, "notes_on_the_results": {"notes": ["With the transitions between bands, the lowest plasmon lies at 13.48 eV, where the mean ε₁ rises through zero and ε₂, with the free electrons' part, is 0.09.", "Up to 8 eV, the mean ε₂ of the transitions between bands has a local peak of 62 at 1.3 eV. It is already over 1 at 0.3 eV, the lowest energy that is looked at, so no onset is given. But it falls under 1 higher up. Counting only energies below 5 eV, it stays there longest from 4.78 eV, and that stretch lasts up to 22 eV, as far as is looked. A clear window, in which it stays under 1 just above the plasmon, is looked for only where the plasmon lies under 5 eV.", "The absorption of a small sphere of it in water has no strong, clear peak between 0.5 and 5 eV, but rises to 25 μm² per μm³ by 5 eV. The sphere's plasmon needs ε₁ near −3.5 and a small ε₂.", "The remaining notes are on the crystal's structure and ground state.", "Another structure of this formula, one from the Materials Project in space group I4/mmm, lies 21 meV per atom below the crystal."]}, "run_times": {"this_property": ["r²SCAN single point with independent-particle optics (4 atoms, 9×9×9 k-mesh, 54 bands, k·p interpolation between the k-points): 39 s on 4 vCPUs (Intel Xeon)."]}}